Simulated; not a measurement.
{"material": "amorphous Si₅₇Ba₂₅Al₁₂B₆ oxynitride with 57% N", "nominal_atomic_percent": {"Al": 5.24, "B": 2.62, "Ba": 10.91, "N": 32.13, "O": 24.24, "Si": 24.87}, "how_its_cells_were_made": "The learned potential PET-MAD-S 1.6 cooled 6 melts of about 99 atoms (starting temperature 4000 to 4400 K) at 110 to 120 K/ps, with its pressure corrected to DFT's, to 45% of their starting temperature, and then to 300 K in a few ps. VASP, in r²SCAN+rVV10 without spin, then relaxed each glass's atoms and volume at 0 K. Springs kept the hot anions from pairing. So fast a quench leaves more disorder than a real glass has, and the composition may really crystallise or unmix.", "caution": "Some of these results are doubtful; see the notes after them.", "cell": "Number 1 of 6. One cell's values scatter about the glass's.", "atoms_in_the_cell": {"Al": 5, "B": 3, "Ba": 11, "N": 32, "O": 25, "Si": 25}, "structure": {"method": "A learned potential's quench, last relaxed in r²SCAN+rVV10 by our DFT code.", "cubic_cell_side_angstrom": 11.433, "positions_angstrom": {"Al": [[3.2, 1.64, 7.9], [5.32, 8.41, 3.2], [8.7, 9.03, 10.12], [3.54, 6.77, 9.54], [0.22, 9.91, 10.54]], "B": [[7.38, 3.25, 6.24], [5.01, 4.24, 1.67], [0.54, 1.04, 7.77]], "Ba": [[1.22, 2.16, 0.33], [10.79, 4.05, 7.97], [6.62, 2.42, 3.54], [4.75, 5.37, 6.59], [6.33, 5.17, 10.43], [8.57, 0.59, 0.97], [2.05, 8.69, 3.93], [3.72, 9.68, 7.36], [9.54, 0.52, 5.58], [2.33, 2.35, 4.63], [8.82, 7.61, 6.39]], "N": [[10.78, 1.03, 8.33], [1.57, 10.94, 10.86], [2.52, 5.92, 8.31], [8.65, 3.39, 5.88], [3.6, 4.85, 1.73], [1.24, 5.04, 6.05], [1.62, 1.21, 7.05], [4.19, 9.72, 10.51], [3.77, 0.66, 0.55], [7.08, 7.5, 2.71], [0.56, 6.47, 3.66], [5.76, 5.06, 2.66], [7.02, 9.63, 9.57], [5.01, 7.6, 8.89], [0.4, 8.08, 10.33], [3.01, 7.44, 0.15], [11.39, 6.84, 7.66], [10.27, 3.13, 1.46], [8.48, 4.74, 3.19], [7.93, 9.62, 1.67], [10.21, 6.09, 1.43], [4.26, 9.5, 2.02], [6.1, 2.94, 6.32], [9.93, 10.47, 10.38], [6.68, 0.41, 5.34], [10.91, 3.69, 4.2], [8.16, 9.58, 4.63], [6.48, 0.7, 8.12], [3.63, 5.04, 10.4], [5.46, 3.12, 1.01], [8.35, 7.59, 11.27], [5.76, 8.04, 0.18]], "O": [[4.25, 1.0, 6.61], [9.51, 8.18, 8.83], [5.4, 9.36, 4.65], [5.79, 0.56, 1.87], [10.03, 5.64, 5.36], [3.55, 3.35, 8.17], [9.3, 1.6, 3.39], [3.51, 0.56, 9.23], [3.51, 0.35, 3.39], [2.27, 7.76, 6.34], [8.56, 1.24, 9.75], [1.3, 5.75, 0.36], [0.55, 1.52, 2.89], [4.13, 7.11, 3.49], [1.33, 3.59, 9.56], [10.16, 5.98, 10.0], [3.79, 4.55, 4.45], [6.27, 1.25, 10.77], [8.78, 10.77, 7.93], [9.88, 8.18, 3.18], [0.6, 8.09, 1.58], [6.59, 9.66, 6.88], [7.01, 3.28, 9.08], [8.48, 4.87, 0.34], [6.91, 6.03, 5.0]], "Si": [[2.65, 4.38, 9.1], [3.2, 11.16, 10.59], [10.99, 7.12, 2.52], [9.36, 6.26, 11.4], [7.15, 10.55, 8.15], [9.36, 4.31, 4.65], [2.95, 5.6, 0.39], [10.85, 7.28, 9.13], [6.7, 10.17, 5.24], [4.23, 11.26, 2.08], [5.25, 1.54, 0.57], [5.86, 1.25, 6.57], [5.61, 8.75, 9.97], [4.19, 8.72, 0.5], [1.23, 7.4, 0.21], [7.01, 1.74, 9.38], [9.62, 0.15, 9.13], [10.67, 2.45, 2.97], [7.26, 8.2, 1.02], [4.17, 5.5, 3.24], [0.21, 5.27, 4.77], [1.48, 6.45, 7.01], [9.44, 4.54, 1.69], [7.1, 5.83, 3.41], [8.37, 8.87, 3.13]]}}, "density": {"method": "The volume that VASP's r²SCAN+rVV10 gave after the learned potential's quench.", "known_error": "It was 4% from the measured density (root mean square) in 45 oxide glasses and dense films.", "g_per_cm3": 3.59}, "thermal_conductivity": {"method": "Calculated by the harmonic theory of Allen and Feldman, in r²SCAN+rVV10 without spin, by our plane-wave PAW DFT code. That relaxed the cell's atoms again at its volume, to 0.003 eV/Å, and found its force constants by perturbation theory, at 500 eV and Γ. They were interpolated to 4×4×4 wavevectors, with the long-ranged forces of the Born charges. A mode's diffusivity sums its couplings to the others by the heat flux, and we gave that sum's delta function a Gaussian's standard deviation of 1.4 meV, which is four spacings of the lower half of the modes. The modes have Bose–Einstein statistics, and the structure is frozen at every temperature. Anharmonicity, the long free paths of sound waves, any electrons' heat and a film's interfaces are left out.", "known_error": "It usually reads low, and it failed its check on films. For about 55 bulk oxide glasses at room temperature, it gave a median 0.8 of the measured value, and 0.65 to 1.1 for eight in ten. About a quarter of those were measured as diffusivities, which we multiplied by our own heat capacities. For 19 oxide and nitride films the median was 0.8 too, but that range was 0.5 to 1.6, and it predicted the changes between one laboratory's films no better than assuming none. In–Zn and In–Ga–Zn oxides read 0.45 to 0.75, and no oxide of Hf or Zr could be checked. Other temperatures are nearly unchecked, and the cold values can be much lower still, as Si₃N₄'s was at 100 K.", "at_300_k_w_per_m_k": 0.651, "along_x_y_and_z_at_300_k_w_per_m_k": [0.684, 0.587, 0.683], "by_temperature_w_per_m_k": {"100 K": 0.308, "150 K": 0.437, "200 K": 0.531, "250 K": 0.599, "300 K": 0.651, "400 K": 0.722, "500 K": 0.765, "600 K": 0.792}}, "dielectric_response": {"method": "Perturbation theory in r²SCAN+rVV10 by our DFT code, on a shifted 2×2×2 mesh, with the ions' part from the harmonic modes at Γ. One soft mode can dominate that part in a cell.", "known_error": "These weren't themselves checked against measurements. In 356 oxide cells both constants were a median 2% above those of a method in VASP, whose static constant erred by about 25% against measured oxides. That one was 1.6 to 1.8 times too high for five of nine films with much La or Zr, and only 0.4 to 0.6 of the four highest measured constants, those of Nb₂O₅, SrTa₂O₆, LaLuO₃ and a bismuth borate.", "electronic_dielectric_constant": 3.31, "static_dielectric_constant": 9.62, "mean_born_charges_e": {"Al": 2.56, "B": 1.58, "Ba": 2.67, "N": -2.28, "O": -1.97, "Si": 3.02}}, "notes_on_the_results": {"caution": ["In this cell, as last relaxed in r²SCAN+rVV10 by our DFT code, boron has only two neighbours within 2 Å at 2 of 3 sites. The learned potential's fast quench often leaves such atoms, which a real glass needn't have. In r²SCAN+rVV10, cells with them typically have a harmonic mode at 1,800 to 2,100 cm⁻¹, which cells without them lack."]}, "run_times": ["r²SCAN+rVV10 relaxation, perturbation theory with a field and Allen–Feldman sums in our DFT code (101 atoms): 488 s on 16 vCPUs (AMD EPYC)."]}